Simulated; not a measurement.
{"formula": "BaEuCu2Se2F2", "space_group": "P4mm", "property": "magnetic ground state among collinear orders", "method": {"name": "r²SCAN", "program": "dft", "known_error": "On compounds whose moments are Eu's in our tests, it told rightly whether a magnet has a net moment or is an antiferromagnet in 40 of 65, gave a net moment to 25 of the 51 antiferromagnets, and gave moments to all 6 that have no magnetic order. Its competing phases and elements may have used any of our builds. Put on one zero, their energies agreed within 0.13 meV per atom in nine of ten, but about one magnetic run in fifty ended in another state."}, "notes": ["The moments are spins alone, and a site's is that within a sphere whose radius is about 0.4 of its atom's shortest bond.", "r²SCAN can make the volume of a compound of divalent Eu 5% too small.", "r²SCAN puts europium's filled 4f states too high, so the real gap may be much wider than r²SCAN's."], "caution": "Some of these results are doubtful; see the notes after them.", "values": {"magnetic_order": "ferromagnetic", "kind_of_order_is_decided_in_this_method": false, "net_moment_μB_per_formula_unit": 7.0, "magnetisation_T": 0.54, "site_moments_μB": {"Eu": 6.74}, "list_of_orders": [{"order": "parallel spins", "energy_meV_per_magnetic_atom": 0}, {"order": "spins opposed in all of the Eu–Eu pairs at 4.12 Å and none at 8.99 Å", "energy_meV_per_magnetic_atom": 0.0}, {"order": "spins opposed in all of the Eu–Eu pairs at 4.12 Å and all at 8.99 Å", "energy_meV_per_magnetic_atom": 0.0}, {"order": "spins opposed in none of the Eu–Eu pairs at 4.12 Å and all at 8.99 Å", "energy_meV_per_magnetic_atom": 0.1}]}, "structure": {"cell": {"a": 4.117, "c": 8.992}, "sites": [["Ba", "1a", 0, 0, 0], ["Eu", "1b", 0.5, 0.5, 0.3376], ["Cu", "2c", 0.5, 0, 0.655], ["Se", "1a", 0, 0, 0.4964], ["Se", "1b", 0.5, 0.5, 0.8181], ["F", "2c", 0.5, 0, 0.1816]], "relaxed_in": "r²SCAN", "starting_structure": "a calculated one from the Open Quantum Materials Database"}, "ground_state": {"method": "r²SCAN", "program": "dft", "energy_above_hull_meV_per_atom": 30}, "notes_on_the_results": {"notes": ["By their coarse meshes of k-points, the list's energies can be several meV off.", "The magnetic order is undecided, since the lowest states are too close to rank with confidence. One of them has opposed spins and no net moment, and the values are for another.", "This is the lowest state found from six collinear starts. The list's distances and energies, per Eu, are from rougher runs with fewer k-points, on the structure relaxed from parallel spins. With the full k-points, and relaxed only where that promised a gain, the best other state lies within 0.1 meV per Eu of it. The gap depends on the order: in r²SCAN and on the same k-points, another state, with opposed spins and no net moment, has a gap that is 0.15 eV wider. The list leaves out further states, from +1.1 up."]}}